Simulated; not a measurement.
{"formula": "YPO4", "space_group": "I4_1/amd", "property": "the electronic and static permittivities, Born charges and optical vibrations at Γ", "method": {"name": "the dielectric response, starting from the crystal as relaxed in RPBE", "program": "our DFT code", "run_in": "RPBE", "as_run": ["Our DFT code calculated the response to a field and the vibrations at Γ by perturbation theory in RPBE, for the relaxed crystal."], "by_quantity": ["birefringence: RPBE, of the electrons alone, at long wavelengths; in size", "refractive index: RPBE, of the electrons alone, at long wavelengths"], "in_general": "Perturbation theory gives the electronic permittivity and, except in most magnets, the Born charges. Where it can't take the ground state's functional, another stands in. Harmonic vibrations give the ions' part. Against measurements, r²SCAN's electronic permittivity was typically 5% off (HSE06's 2%), at worst 31% high or 66% low, and the top frequency 3%. Across 120 crystals, r²SCAN's static permittivity was typically 4% off below 20, and 21% above. Our DFT code gives the electrons' response and force constants. A repeat uses VASP. Our own scripts take slopes where runs give only forces or Berry phases, impose symmetry and sum rules, find the modes, and apply Gonze and Lee's formulas."}, "notes": ["Our DFT code calculated the response to a field and the vibrations at Γ by perturbation theory in RPBE, for the relaxed crystal."], "structure": {"origin_choice": 2, "cell": {"a": 7.069, "c": 6.082}, "sites": [["Y", "4a", 0, 0.75, 0.125], ["P", "4b", 0, 0.25, 0.375], ["O", "16h", 0, 0.0774, 0.2141]], "relaxed_in": "RPBE", "starting_structure": "a measured one from the Crystallography Open Database"}, "values": {"electronic_permittivity": 3.25, "static_permittivity": 10.3, "refractive_index": 1.802, "birefringence": 0.13, "lowest_optical_vibration_at_Γ_in_cm⁻¹": 126, "highest_vibration_at_Γ_without_the_longitudinal_shift_in_cm⁻¹": 991, "highest_vibration_at_Γ_with_the_longitudinal_shift_in_cm⁻¹": 1115}, "notes_on_the_results": {"notes": ["Electronic permittivity ε∞, with the ions held: 3.09 in the plane of a and b and 3.56 along c, with a mean of 3.25. Well below the gap and above the vibrations, the mean gives a refractive index of 1.802, and the birefringence is 0.130, with the higher index for a field along c.", "Born charges in e, as means over directions: Y +3.97, P +3.65 (principal values +3.26, +3.26 and +4.44), O −1.91 (principal values −2.92, −1.80 and −1.00).", "Static permittivity, with the ions free and the cell held: 9.95 in the plane of a and b and 10.9 along c, with a mean of 10.3. Of the 7.01 that the ions add to the mean, 3.78 comes from the vibration at 187 cm⁻¹ (kinetic energy 50% Y, 37% O and 13% P) and 2.06 from that at 272 cm⁻¹ (49% Y and 45% O). The polar vibrations' mean frequency, weighted by what each adds and taken over inverse squares, is 225 cm⁻¹.", "Optical vibrations at Γ, without the longitudinal shift, run from 126 to 991 cm⁻¹, and number 33. The lowest one's kinetic energy is 100% O, and the highest one's 53% O and 47% P. With the field that a long polar wave brings, the highest frequency in any direction is 1115 cm⁻¹."]}, "run_times": {"this_calculation": ["Our DFT code, RPBE DFPT Γ-point phonons, permittivity and Born charges with their ground state (12 atoms, 4×4×4 k-mesh, 4×4×4 k-mesh for the density and further k-points of its own for the field's response): 19 s on 4 vCPUs (AMD EPYC)."]}}